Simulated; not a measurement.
{"formula": "SrF2", "space_group": "Fm-3m", "property": "an insulator's onset of absorption, refractive index and limiting solar efficiency", "method": {"name": "an absorption spectrum, starting from the crystal as relaxed in r²SCAN", "program": "dft", "settings": {"gap": "own", "wavelength": 589, "thickness": 500}, "run_in": "r²SCAN", "by_quantity": ["optical gap: r²SCAN with independent particles and r²SCAN's gap, where absorption reaches 1 per μm; by direct transitions alone, 0.11 eV above the indirect gap", "birefringence: r²SCAN with independent particles and r²SCAN's gap, at 589 nm; in size", "birefringence: r²SCAN with independent particles and r²SCAN's gap, at long wavelengths; in size", "electronic permittivity: r²SCAN with independent particles and r²SCAN's gap", "refractive index: r²SCAN with independent particles and r²SCAN's gap, at 589 nm", "refractive index: r²SCAN with independent particles and r²SCAN's gap, at long wavelengths"], "in_general": "Direct transitions are summed as independent particles, usually on r²SCAN's bands, and all are moved by one shift, to the chosen method's least direct gap. Excitons, local fields, phonons and spin–orbit coupling are left out. Abbe numbers are typically a quarter too high, and absorption near the edge is often only half the measured. The DFT code gives the shifted dielectric function and the gap's transitions, from few k-points, since it interpolates by k·p theory. Our own scripts work out the absorption, indices, Kane energy and a film's limiting efficiency under NREL's ASTM G173 spectrum."}, "values": {"photon_energy_at_which_absorption_reaches_1_per_μm_in_eV": "7.71 (by direct transitions alone, 0.11 eV above the indirect gap)", "height_of_the_onset_of_absorption_above_the_band_gap_in_eV": 0.11, "Kane_energy_of_the_transition_across_the_least_direct_gap_in_eV": 6.95, "spread_of_the_onset_of_absorption_between_polarisations_in_eV": 0, "absorption_coefficient_at_589_nm_in_per_μm": 0, "limiting_solar_efficiency_of_a_film_500_nm_thick_in_%": 0, "refractive_index_at_589_nm": 1.5, "refractive_index_at_589_nm_if_that_lies_below_the_direct_gap": 1.5, "long-wave_refractive_index_by_independent_particles": 1.49, "electronic_permittivity_by_independent_particles": 2.23, "birefringence_at_589_nm": 0, "birefringence_at_589_nm_if_that_lies_below_the_direct_gap": 0, "long-wave_birefringence_by_independent_particles": 0, "Abbe_number": 84.3}, "structure": {"cell": {"a": 5.791}, "sites": [["Sr", "4a", 0, 0, 0], ["F", "8c", 0.25, 0.25, 0.25]], "relaxed_in": "r²SCAN", "starting_structure": "a measured one from the Crystallography Open Database"}, "notes_on_the_results": {"notes": ["Optical spectrum by independent particles, in the DFT code with r²SCAN, without excitons, local fields, phonons or spin–orbit coupling. The least direct gap is the same as in r²SCAN, 7.70 eV. The band gap in r²SCAN is 7.60 eV, and without phonons nothing is absorbed between the two.", "The transition across r²SCAN's least direct gap, at Γ, is allowed: its Kane energy 2|p|²/m is 6.95 eV, as a mean over polarisations. That is summed over the 3 transitions within about 0.03 eV of the lowest.", "Averaged over polarisations, absorption reaches 1 per μm (10⁴ cm⁻¹) at 7.71 eV, which is 0.11 eV above the band gap of 7.60 eV, and 10 per μm at 8.46 eV. At 589 nm (2.10 eV) there is none.", "Up to 15 eV, the mean ε₂ has 6 peaks, of which the lowest in energy and the most prominent are 1.3 at 10.0 eV, 2.1 at 10.8 eV, 3.9 at 11.8 eV and 2.8 at 13.9 eV.", "With the ions held, the mean permittivity is 2.23 in the static limit, for a long-wave index of 1.49. At 589 nm the refractive index is 1.50. The index rises by 0.0059 from 656 to 486 nm, for an Abbe number of 84.3.", "So wide a gap takes little sunlight: a film 500 nm thick would have a limiting efficiency of 0.0%."]}, "run_times": {"this_calculation": ["r²SCAN single point with independent-particle optics, 2 runs (3 atoms, 7×7×7 k-mesh): 2 s (1 k-point for the optics, 14 empty bands) and 5 s (18 empty bands) on 4 vCPUs (Intel Xeon)."]}}